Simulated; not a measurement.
{"formula": "Cs2H6TeO6Cl2", "space_group": "P2_1/c", "property": "Bader charges", "method": {"name": "r²SCAN, with Bader's analysis of the density", "program": "our DFT code", "known_error": "In our tests on over 100 crystals, our DFT code's and VASP's mean charges of an element differed by 0.01 e in the median, and by about 0.3 e at most, in perchlorates, where our DFT code's match a calculation with all the electrons."}, "notes": ["A Bader charge is not an oxidation state: in a salt it's usually smaller, and in an alloy it also counts how the atoms share the space.", "Our own script averages the atoms' charges, and gives any maximum of the density on a bond between two like atoms of a non-metal or metalloid to those atoms.", "The values leave out spin–orbit coupling.", "The remaining notes are on the crystal's structure and ground state.", "The gap in r²SCAN is typically 20 to 30% too narrow, by our tests."], "structure": {"cell": {"a": 6.282, "b": 11.191, "c": 7.923, "beta": 107.83}, "sites": [["Cs", "4e", 0.2417, 0.1301, 0.5577], ["H", "4e", 0.1556, 0.6429, 0.3315], ["H", "4e", 0.2188, 0.6534, 0.6999], ["H", "4e", 0.3821, 0.0795, 0.0744], ["Te", "2a", 0, 0, 0], ["Cl", "4e", 0.3774, 0.6692, 0.1877], ["O", "4e", 0.0168, 0.6406, 0.3654], ["O", "4e", 0.1733, 0.5723, 0.7213], ["O", "4e", 0.2643, 0.0674, 0.9613]], "relaxed_in": "r²SCAN", "starting_structure": "a measured one from the Crystallography Open Database"}, "values": {"mean_charges_e": {"Cs": 0.9, "H": 0.61, "Te": 3.48, "Cl": -0.78, "O": -1.23}, "mean_basin_volumes_Å3": {"Cs": 36.5, "H": 2.1, "Te": 8.5, "Cl": 33.6, "O": 17.4}}, "ground_state": {"method": "r²SCAN", "program": "our DFT code", "energy_above_hull_meV_per_atom": 0, "magnetic_order": "none"}, "run_times": {"this_property": ["Our DFT code, r²SCAN single point with Bader charges (34 atoms, 90 k-points): 21 s on 16 vCPUs (AMD EPYC)."]}}